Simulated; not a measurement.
{"formula": "RhGeTe", "space_group": "Pbca", "property": "self-trapping of a carrier as a small polaron", "of": {"carrier": "electron"}, "method": {"name": "r²SCAN supercell at one k-point, searched from several distortions in PBEsol, with the carrier's self-interaction avoided by taking its energy from an orbital of the distorted, neutral cell and its forces from a run with a twentieth of it", "program": "VASP 6.6.1, with our DFT code for the permittivities", "known_error": "In 34 cases in oxides and halides, of which only three were free holes, it agreed with measurement on whether a carrier traps itself."}, "notes": ["A starting distortion around a single atom was calculated for Rh and Ge, and for no other element.", "The values leave out spin–orbit coupling."], "caution": "The crystal's structure or ground state is in some doubt; see the notes after the results.", "structure": {"cell": {"a": 6.39, "b": 6.423, "c": 11.611}, "sites": [["Rh", "8c", 0.0035, 0.1126, 0.1105], ["Ge", "8c", 0.1549, 0.7322, 0.5699], ["Te", "8c", 0.1161, 0.5022, 0.8261]], "relaxed_in": "r²SCAN", "starting_structure": "a calculated one from the Materials Project"}, "values": {"trapping_energy_eV": 0.0}, "ground_state": {"method": "r²SCAN", "program": "our DFT code", "energy_above_hull_meV_per_atom": 0, "magnetic_order": "none"}, "notes_on_the_results": {"notes": ["The supercell has 96 atoms, and its images lie 12.8 Å apart. In that cell, at one mean-value k-point, away from Γ, VASP relaxed five starting distortions with PBEsol, in which none bound the electron, and then the likeliest of them with r²SCAN. In r²SCAN, at that k-point, the undistorted cell's lowest empty orbital is 62% on Rh, 26% on Te and 12% on Ge, counting only what lies within spheres about the atoms, which would miss much of it if it is s-like.", "No self-trapped electron was found. From the likeliest starting structure it spread too far to count as localised in both functionals, even when the forces that it exerts on the atoms were artificially increased. So the trapping energy is given as 0. A large polaron, wider than the cell, isn't ruled out.", "The remaining notes are on the crystal's structure and ground state.", "The ground state's band edges weren't searched for again with spin–orbit coupling, so its gap with that may be too wide.", "In r²SCAN, a gap as narrow as this crystal's is often half the real one, or less."]}, "run_times": {"this_property": ["Our DFT code, r²SCAN single point (24 atoms, 18 k-points): 15 s on 4 vCPUs (Intel Xeon 6975P-C).", "Our DFT code, r²SCAN DFPT permittivity and Born charges with their ground state (24 atoms, 18 k-points): 9.4 min on 16 vCPUs (AMD EPYC).", "Our DFT code, r²SCAN DFPT Γ-point phonons with their ground state (24 atoms, 18 k-points): 90 min on 16 vCPUs (AMD EPYC)."]}}